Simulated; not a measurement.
{"formula": "La2Rh5P2", "space_group": "P4/mmm", "property": "Bader charges", "method": {"name": "r²SCAN, with Bader's analysis of the density", "program": "our DFT code", "known_error": "In our tests on over 100 crystals, our DFT code's and VASP's mean charges of an element differed by 0.01 e in the median, and by about 0.3 e at most, in perchlorates, where our DFT code's match a calculation with all the electrons."}, "notes": ["Sites are numbered by element in the order of the structure's list, and are given only where an element's atoms differ by 0.05 e or more.", "A Bader charge is not an oxidation state: in a salt it's usually smaller, and in an alloy it also counts how the atoms share the space.", "Our own script averages the atoms' charges, and gives any maximum of the density on a bond between two like atoms of a non-metal or metalloid to those atoms.", "Electrons between the atoms, as in an electride, count as an atom's unless the density has a maximum there."], "values": {"mean_charges_e": {"La": 1.55, "Rh": -0.5, "P": -0.3}, "charges_of_unlike_sites_e": {"La1": 1.42, "La2": 1.68, "Rh1": -0.55, "Rh2": -0.49}, "mean_basin_volumes_Å3": {"La": 18.9, "Rh": 17.8, "P": 15.5}}, "structure": {"cell": {"a": 4.17, "c": 9.088}, "sites": [["La", "1a", 0, 0, 0], ["La", "1b", 0, 0, 0.5], ["Rh", "1c", 0.5, 0.5, 0], ["Rh", "4i", 0, 0.5, 0.2396], ["P", "2h", 0.5, 0.5, 0.339]], "relaxed_in": "r²SCAN", "starting_structure": "a calculated one from the Alexandria database"}, "ground_state": {"method": "r²SCAN", "program": "our DFT code", "energy_above_hull_meV_per_atom": 46, "magnetic_order": "none"}, "run_times": {"this_property": ["Our DFT code, r²SCAN single point with Bader charges (9 atoms, 576 k-points): 53 s on 4 vCPUs (Intel Xeon)."]}}